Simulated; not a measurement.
{"formula": "Rb2TlBiO4", "space_group": "I-4", "property": "refractive index and optical absorption", "method": {"name": "r²SCAN with spin–orbit coupling, by independent particles, with the shift that would give HSE06's gap without the coupling, and without excitons, local fields or phonons", "program": "dft", "known_error": "In our tests it missed 15 measured gaps of compounds of Tl, Pb or Bi by 0.4 eV on average, mostly too low, and eight refractive indices were 4% too high."}, "notes": ["Each transition is smeared by 0.1 eV, which limits how well an onset is placed.", "The remaining notes are on the crystal's structure and ground state.", "The gap in r²SCAN is typically 20 to 30% too narrow, by our tests.", "With spin–orbit coupling a gap in r²SCAN is usually too narrow, so it needn't be nearer the real one than the gap without."], "structure": {"cell": {"a": 6.407, "c": 8.413}, "sites": [["Rb", "2a", 0, 0, 0], ["Rb", "2c", 0, 0.5, 0.25], ["Tl", "2b", 0, 0, 0.5], ["Bi", "2d", 0, 0.5, 0.75], ["O", "8g", 0.1649, 0.2491, 0.6218]], "relaxed_in": "r²SCAN", "starting_structure": "a calculated one from the Alexandria database"}, "values": {"refractive_index_at_long_wavelengths": 2.17, "electronic_permittivity": 4.71, "refractive_index_at_589_nm": 2.96, "refractive_index_at_589_nm_by_polarisation": {"across c": 3.0, "along c": 2.89}, "birefringence_at_long_wavelengths": 0.119, "birefringence_at_589_nm": 0.105, "abbe_number": null, "onset_of_direct_absorption_at_1_per_μm_eV": 2.14, "onset_above_band_gap_eV": 0.48, "onset_of_direct_absorption_at_10_per_μm_eV": 2.19, "direct_absorption_at_589_nm_per_μm": 0, "efficiency_of_an_ideal_solar_cell_0.5_μm_thick_by_direct_absorption_percent": 14.5}, "ground_state": {"method": "r²SCAN", "program": "dft", "energy_above_hull_meV_per_atom": 99, "magnetic_order": "none"}, "notes_on_the_results": {"notes": ["Every transition is moved up by 0.69 eV, which without the coupling would make the least direct gap 2.37 eV, as in HSE06. The coupling narrows r²SCAN's least direct gap by 0.23 eV, to 1.45 eV, which the shift makes 2.14 eV. It narrows r²SCAN's band gap by 0.21 eV, and the same change turns the 1.87 eV in HSE06 into 1.66 eV.", "Up to 9 eV, the mean ε₂, smoothed by 0.1 eV, has peaks of 6.0 at 2.5 eV, 3.4 at 4.8 eV, 2.8 at 5.9 eV and 2.8 at 7.4 eV.", "The mean index doesn't rise from 656 nm to 486, where it is 2.55 and 2.43, so it has no Abbe number.", "Sunlight (AM1.5G) offers 23.6 mA/cm² above the band gap of 1.66 eV, of which a film 500 nm thick on a mirror, with no reflection at its front, absorbs 11.7 by direct transitions. With only the radiative loss of a perfect absorber with that gap, a film's efficiency would be 14.5%. With so indirect a gap a real film also absorbs with a phonon's help, as silicon does, and could be far more efficient.", "Without the coupling, by the same functional and shift, absorption would reach 1 per μm at 2.37 eV, which is 0.50 eV above its band gap of 1.87 eV; the index at 589 nm would be 2.63; a film's efficiency would be 11.1%."]}, "run_times": {"this_property": ["r²SCAN single point (8 atoms, 4×4×4 k-mesh): 10 s on 4 vCPUs (Intel Xeon).", "HSE06 single point with band energies, 2 runs (8 atoms, 108 k-points): 10 s (bands at 1 k-point) and 21 s (bands at 3 k-points) on 16 vCPUs.", "r²SCAN+SOC single point with band energies (8 atoms, 4×4×4 k-mesh, with a search for the band edges over many further k-points): 9 s on 16 vCPUs (Intel Xeon).", "r²SCAN+SOC single point with independent-particle optics (8 atoms, 108 k-points, 6,912-point k-mesh for the optics, 138 bands): 13 min on 16 vCPUs (Intel Xeon).", "r²SCAN single point with independent-particle optics (8 atoms, 108 k-points, 6,912-point k-mesh for the optics, 69 bands): 2.3 min on 16 vCPUs (Intel Xeon).", "r²SCAN single point with independent-particle optics (8 atoms, 108 k-points, 69 bands, k·p interpolation between the k-points): 40 s on 4 vCPUs (Intel Xeon).", "Together these used 4.3 vCPU-hours."]}}